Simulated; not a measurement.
{"formula": "RbFeMo2O8", "space_group": "P-3m1", "property": "relaxed structure and ground state", "method": {"name": "B3LYP", "program": "dft", "in_general": "The crystal is relaxed with density functional theory in a plane-wave PAW code, using B3LYP, a hybrid functional that was fitted to molecules, with a fifth of exact exchange, with spin. DFT starts from a learned potential's guess (PET-MAD or PET-OMat) where that lies near the starting structure, and from the starting structure too where the guess goes far. A few collinear magnetic orders are tried wherever a moment survives, and the relaxation keeps the starting symmetry unless such an order lowers it. All this is at 0 K, for perfectly ordered crystals, without zero-point energy, spin–orbit coupling, a Hubbard U or long-range dispersion forces. Here r²SCAN relaxes each crystal first and searches its magnetic orders. B3LYP then relaxes it again on a coarser k-mesh, and its energy is corrected to the usual mesh by the change that r²SCAN shows between the two. In HSE06, where we tested it, that leaves an error of about 2 meV per atom in an insulator, and up to 20 in a metal. Where both functionals give a crystal no moments and a gap of over 0.15 eV, and r²SCAN shows that the coarser mesh displaces its structure, that is corrected in the same way."}, "values": {"volume_Å3_per_atom": 18.68, "density_g_per_cm3": 3.42, "formation_energy_eV_per_atom": -2.167, "band_gap_eV": 3.87, "least_direct_gap_eV": 3.89, "magnetic_order": "antiferromagnetic", "net_spin_moment_μB_per_formula_unit": 0.0, "largest_atomic_spin_moment_μB": 4.04}, "structure": {"cell": {"a": 5.735, "c": 7.868}, "sites": [["Rb", "1a", 0, 0, 0], ["Fe", "1b", 0, 0, 0.5], ["Mo", "2d", "1/3", "2/3", 0.2792], ["O", "2d", "1/3", "2/3", 0.0607], ["O", "6i", 0.163, 0.837, 0.3491]], "relaxed_in": "B3LYP", "starting_structure": "a calculated one from the Materials Project", "before_relaxation": {"space_group": "P-3m1", "cell": {"a": 5.788, "c": 7.877}, "sites": [["Rb", "1a", 0, 0, 0], ["Fe", "1b", 0, 0, 0.5], ["Mo", "2d", "1/3", "2/3", 0.2791], ["O", "2d", "1/3", "2/3", 0.0568], ["O", "6i", 0.1614, 0.8386, 0.3486]]}}, "notes_on_the_results": {"notes": ["Relaxed RbFeMo₂O₈: space group P-3m1, 12 atoms in the primitive cell, 18.68 Å³ per atom, 3.42 g/cm³", "Neighbours: Rb has 12 O (6 at 3.19 and 6 at 3.35 Å). Fe has 6 O at 2.01 Å [FeO₆ octahedron]. Mo has 4 O (1 at 1.72 and 3 at 1.78 Å) [MoO₄ tetrahedron]. O1 has 1 Mo at 1.72 Å and 3 Rb at 3.35 Å. O2 has 1 Mo at 1.78 Å, 1 Fe at 2.01 Å (Mo–O–Fe 162°) and 1 Rb at 3.19 Å. The shortest Fe–Mo distance is 3.74 Å, Rb–Fe 3.93 Å and Rb–Mo 3.97 Å.", "Formation energy: −2.167 eV per atom, from bcc Rb (space group Im-3m), ferromagnetic bcc Fe (space group Im-3m), bcc Mo (space group Im-3m) and O₂ molecules.", "Magnetism: undecided, since B3LYP can't rank its best parallel and opposed orders. The results here are for the one that is antiferromagnetic, with no net moment. Spins are opposed in 2/3 of the Fe–Fe pairs at 5.74 Å and in all at 7.87 Å. The spins form alternating (011) layers, 4.2 Å apart. The moments within atomic spheres, whose radii are about 0.4 of each atom's shortest bond and so grow with it, are Fe ±4.04, O2 ±0.07 μB. r²SCAN searched the magnetic orders from five collinear starts, and its best with opposed spins was then relaxed in B3LYP, as were parallel spins. In B3LYP it lies 0.8 meV per Fe below them, which is too little to rank them. The order that can't be ranked against this one has a net moment. In r²SCAN itself, the best order with opposed spins lies 3.9 meV per Fe below parallel spins.", "r²SCAN had relaxed the crystal to 17.49 Å³ per atom.", "Band gap (B3LYP): 3.87 eV, indirect. The least direct gap is 3.89 eV. That is in the zone of the magnetic cell, which is twice as large as the crystal's primitive cell and folds its bands. On this structure r²SCAN's gap is 2.16 eV, and its least direct gap is 2.19 eV."]}, "run_times": {"this_calculation": ["r²SCAN single point, 10 runs: from 6 s (12 atoms, 36 k-points, light settings) to 19 s (24 atoms, 24 k-points, spin-polarised, light settings) on 4 vCPUs (AMD EPYC), summing to 2.0 min.", "r²SCAN single point, 4 runs (spin-polarised): from 5 s (12 atoms, 288 k-points) to 22 s (24 atoms, 24 k-points) on 16 vCPUs (AMD EPYC), summing to 58 s.", "r²SCAN relaxation (12 atoms, 48 k-points, spin-polarised, 7 steps): 17 s on 4 vCPUs (AMD EPYC).", "B3LYP single point, 2 runs (spin-polarised): 38 s (24 atoms, 24 k-points) and 89 s (12 atoms, 48 k-points) on 16 vCPUs (AMD EPYC).", "PBEsol+U single point, 2 runs (spin-polarised): 8 s (12 atoms, 18 k-points) and 10 s (24 atoms, 9 k-points) on 4 vCPUs.", "B3LYP single point, 2 runs (spin-polarised): 91 s (12 atoms, 48 k-points) and 7.2 min (24 atoms, 24 k-points) on 16 vCPUs (Intel Xeon).", "B3LYP relaxation, 2 runs (spin-polarised): 1.8 min (12 atoms, 48 k-points, 8 steps) and 3.0 min (24 atoms, 24 k-points, 7 steps) on 16 vCPUs (AMD EPYC).", "r²SCAN single point with band energies, 3 runs (24 atoms, 96 k-points, spin-polarised): from 18 s (bands at 15 k-points) to 47 s (bands at 58 k-points) on 16 vCPUs, summing to 1.7 min.", "B3LYP single point with band energies (24 atoms, 30 k-points, bands at 7 k-points, spin-polarised): 77 s on 16 vCPUs (AMD EPYC).", "Together these used 5.4 vCPU-hours."]}}